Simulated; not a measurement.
{"formula": "HfZrO4", "space_group": "Cmmm", "property": "a dopant's or impurity's charge states, levels and formation energy", "of": {"defect": "interstitial Fe"}, "series": ["Guests between the atoms in HfZrO4 (Cmmm)", "Fe between the atoms in different crystals"], "results": {"r²SCAN": {"method": {"name": "r²SCAN supercell at one k-point, searched from several starting structures in PBEsol, corrected for its size, and set against HSE06's band edges, with the energies of the states that are stable or nearly so from a larger supercell of 144 atoms", "program": "VASP 6.6.1 for the supercells and the alignment of the band edges, and our DFT code for the host's permittivities, gap in HSE06 and competing phases, with our own scripts for the search, the relaxations and the size correction", "known_error": "As it's run here, against 10 measured levels of interstitials (all in Si or Ge), this method was 0.08 eV off on average, or 7% of the gap (18% at worst), where guessing mid-gap is 27% off. Any that it didn't find in the gap (2) count as at its edge. That passed our mark. The tests of the method as it's run here weren't blind: the calculation, and our rules for which values count, were refined after results on those cases had been seen, though nothing was fitted to them. Formation energies were checked only for 8 interstitial 3d metals in Si, and were 0.43 eV (16%) from measured ones on average, and mostly too low.", "formation_energies": "They are VASP's, all lowered by 0.09 eV, which is our DFT code's difference from it on single points at a charge of +2, each with its own elements. That is because VASP's PAW files here are lighter. At a charge of +5 the shifted energy still lies about 0.39 eV above our DFT code's."}, "values": {"host_band_gap_in_HSE06_eV": 5.3, "stable_charges": [5, 4, 3, 2, 1, 0, -2], "further_charges_may_be_stable": true, "transition_levels": [{"charges": "+5/+4", "above_valence_band_eV": 0.5, "below_conduction_band_eV": 4.8}, {"charges": "+4/+3", "above_valence_band_eV": 1.13, "below_conduction_band_eV": 4.17}, {"charges": "+3/+2", "above_valence_band_eV": 2.08, "below_conduction_band_eV": 3.21}, {"charges": "+2/+1", "above_valence_band_eV": 3.61, "below_conduction_band_eV": 1.68}, {"charges": "+1/0", "above_valence_band_eV": 4.23, "below_conduction_band_eV": 1.06}, {"charges": "0/-2", "above_valence_band_eV": 4.61, "below_conduction_band_eV": 0.68}], "formation_energy_with_fermi_level_at_valence_band_top_eV": {"+5": -7.97, "+4": -7.47, "+3": -6.34, "+2": -4.26, "+1": -0.64, "0": 3.59, "-1": 8.25, "-2": 12.82}, "formation_energy_with_fermi_level_in_mid_gap_eV": 1.04, "growth_for_these_energies": {"favours_the_defect": "most", "chemical_potentials_from_elements_at_0_K_eV": {"Fe": 0.0}, "in_equilibrium_with": ["elemental Fe"]}, "unpaired_electrons": {"+5": 3, "+4": null, "+3": 5, "+2": 4, "+1": 3, "0": 2, "-2": 0}}, "bader_charges": {"method": "Bader's partition of r²SCAN's density in our DFT code, on VASP's structures and spins, in units of e. They are usually much smaller than formal charges.", "by_the_cell's_charge": {"+5": {"guest": 1.93, "nearest_neighbours": [{"element": "O", "count": 6, "mean_charge": -1.18, "in_the_perfect_crystal": -1.36}]}, "+4": {"guest": 1.87, "nearest_neighbours": [{"element": "O", "count": 6, "mean_charge": -1.27, "in_the_perfect_crystal": -1.36}]}, "+3": {"guest": 1.77, "nearest_neighbours": [{"element": "O", "count": 6, "mean_charge": -1.35, "in_the_perfect_crystal": -1.36}]}, "+2": {"guest": 1.38, "nearest_neighbours": [{"element": "O", "count": 6, "mean_charge": -1.37, "in_the_perfect_crystal": -1.36}]}, "+1": {"guest": 0.98, "nearest_neighbours": [{"element": "O", "count": 6, "mean_charge": -1.38, "in_the_perfect_crystal": -1.36}]}, "0": {"guest": 0.65, "nearest_neighbours": [{"element": "O", "count": 4, "mean_charge": -1.36, "in_the_perfect_crystal": -1.37}]}, "−2": {"guest": -0.11, "nearest_neighbours": [{"element": "O", "count": 4, "mean_charge": -1.35, "in_the_perfect_crystal": -1.37}]}}}, "second_code": {"method": "Our DFT code repeated the stable states in r²SCAN as single points on VASP's structures and spins, with its own PAW files and its own energies of the elements. It then searched each for a lower electronic state, with the spin free and the atoms held. The structures, the band edges, any change in a larger supercell and any hydrogen-like estimate are taken from the first calculation, so those aren't checked.", "levels_above_valence_band": {"(+5/+4)": {"VASP_eV": 0.5, "dft_eV": 0.65, "difference_as_percent_of_the_gap": 2.8}, "(+4/+3)": {"VASP_eV": 1.13, "dft_eV": 1.29, "difference_as_percent_of_the_gap": 3.1}, "(+3/+2)": {"VASP_eV": 2.08, "dft_eV": 2.17, "difference_as_percent_of_the_gap": 1.6}, "(+2/+1)": {"VASP_eV": 3.61, "dft_eV": 3.66, "difference_as_percent_of_the_gap": 0.8}, "(+1/0)": {"VASP_eV": 4.23, "dft_eV": 4.29, "difference_as_percent_of_the_gap": 1.1}, "(0/−2)": {"VASP_eV": 4.61, "dft_eV": 4.65, "difference_as_percent_of_the_gap": 0.7}}, "formation_energy_from_the_elements_in_mid_gap": {"VASP_eV": 1.13, "dft_eV": 1.04, "difference_as_percent": -8.2}, "search_by_charge": {"+5": "It found no state more than 0.05 eV lower.", "+4": "It found no state more than 0.05 eV lower.", "+3": "It found no state more than 0.05 eV lower.", "+2": "It found no state more than 0.05 eV lower.", "+1": "It found no state more than 0.05 eV lower.", "0": "It found no state more than 0.05 eV lower.", "−2": "It found no state more than 0.05 eV lower."}}}, "HSE06": {"method": {"name": "HSE06 supercell at one k-point, with the atoms relaxed from where r²SCAN left them after a search in PBEsol, and also from where the other hybrid did, and corrected for its size, with r²SCAN's changes of energy in a larger supercell of 144 atoms", "program": "Our DFT code, after the semilocal runs in VASP 6.6.1, with our own scripts for the search, the relaxations and the size correction", "known_error": "As it's run here, against 9 measured levels of interstitials (all in Si or Ge), this method was 0.13 eV off on average, or 12% of the gap (28% at worst), where guessing mid-gap is 26% off. Any that it didn't find in the gap (2) count as at its edge. That missed our pass mark, since it lacked over a fifth of the levels. It gave no value for 1 more. The tests of the method as it's run here weren't blind: the calculation, and our rules for which values count, were refined after results on those cases had been seen, though nothing was fitted to them."}, "values": {"host_band_gap_eV": 5.36, "stable_charges": [4, 3, 2, 1, 0, -1, -2], "transition_levels": [{"charges": "+4/+3", "above_valence_band_eV": 0.73, "below_conduction_band_eV": 4.63}, {"charges": "+3/+2", "above_valence_band_eV": 1.93, "below_conduction_band_eV": 3.43}, {"charges": "+2/+1", "above_valence_band_eV": 3.99, "below_conduction_band_eV": 1.37}, {"charges": "+1/0", "above_valence_band_eV": 4.79, "below_conduction_band_eV": 0.56}, {"charges": "0/-1", "above_valence_band_eV": 5.01, "below_conduction_band_eV": 0.35}, {"charges": "-1/-2", "above_valence_band_eV": 5.12, "below_conduction_band_eV": 0.24}], "capture_of_a_carrier": {"charge_before": 3, "captures": "electron", "zero_phonon_line_eV": 3.43, "relaxation_energy_eV": 1.14, "mean_phonon_energy_meV": 68, "huang_rhys_factor": 16.7, "classical_barrier_to_nonradiative_capture_eV": 1.16, "emission_peak_if_radiative_eV": 2.3, "emission_width_at_300_K_eV": 0.7}}}, "DD-RSH-CAM": {"method": {"name": "DD-RSH-CAM supercell at one k-point, with the atoms relaxed from where r²SCAN left them after a search in PBEsol, and also from where the other hybrid did, and corrected for its size, with r²SCAN's changes of energy in a larger supercell of 144 atoms", "program": "Our DFT code, after the semilocal runs in VASP 6.6.1, with our own scripts for the search, the relaxations and the size correction", "known_error": "As it's run here, against 9 measured levels of interstitials (all in Si or Ge), this method was 0.23 eV off on average, or 20% of the gap (54% at worst), and mostly too high, where guessing mid-gap is 26% off. Any that it didn't find in the gap (2) count as at its edge. That missed our pass mark, since it lacked over a fifth of the levels. It gave no value for 1 more. The tests of the method as it's run here weren't blind: the calculation, and our rules for which values count, were refined after results on those cases had been seen, though nothing was fitted to them."}, "values": {"host_band_gap_eV": 6.52, "stable_charges": null, "transition_levels": [{"charges": "+3/+2", "above_valence_band_eV": 3.21, "below_conduction_band_eV": 3.31}, {"charges": "+2/+1", "above_valence_band_eV": 5.53, "below_conduction_band_eV": 0.99}, {"charges": "+1/0", "above_valence_band_eV": 5.93, "below_conduction_band_eV": 0.59}, {"charges": "0/-1", "above_valence_band_eV": 6.09, "below_conduction_band_eV": 0.43}, {"charges": "-1/-2", "above_valence_band_eV": 6.19, "below_conduction_band_eV": 0.33}], "capture_of_a_carrier": {"charge_before": 3, "captures": "electron", "zero_phonon_line_eV": 3.31, "relaxation_energy_eV": 1.31, "mean_phonon_energy_meV": 71, "huang_rhys_factor": 18.4, "classical_barrier_to_nonradiative_capture_eV": 0.77, "emission_peak_if_radiative_eV": 2.01, "emission_width_at_300_K_eV": 0.77}}}}, "formation_energy_from_the_elements_in_mid_gap": {"about": "The guest comes from its element at 0 K, and any atom that it replaces returns to its own, so no compound limits their chemical potentials. The Fermi level is in the middle of HSE06's gap, and each method has its own lowest charge there. The elements have r²SCAN's structures and magnetic orders in each method, but for weak moments and moves worth under 0.05 eV, and any change that r²SCAN found in a larger supercell is added in each. Unless it's noted otherwise, the r²SCAN and rev-vdW-DF2 values are VASP's, shifted by our DFT code's difference from it on single points in r²SCAN. The HSE06 value comes from the same code and supercells as its levels, with no dispersion forces. The rev-vdW-DF2 value comes from single points in VASP on r²SCAN's structures and spins, at each charge within 0.5 eV of the lowest in r²SCAN. HSE06's and rev-vdW-DF2's formation energies haven't been checked against measurements. HSE06's value rests on elemental Fe, and a hybrid is poorly suited to a magnetic metal.", "r²SCAN": {"program": "VASP, shifted towards our DFT code", "charge": 2, "energy_eV": 1.04}, "HSE06": {"program": "our DFT code", "charge": 2, "energy_eV": 0.27, "by_charge_with_fermi_level_at_valence_band_top_eV": {"+4": -7.74, "+3": -7.01, "+2": -5.08, "+1": -1.1, "0": 3.7, "−1": 8.71, "−2": 13.83}}, "rev-vdW-DF2": {"program": "VASP, shifted towards our DFT code", "charge": 2, "energy_eV": 1.66}, "agreement": {"on_the_sign": "they agree", "spread_eV": 1.39, "spread_as_percent_of_the_mean_size": 140}}, "explaining_quantities": {"about": "These are for the first supercell, and the charges that came out stable, except those whose energy is only an estimate. Each functional relaxes from the last one's structure, and stops once it's predicted to gain under 8 meV more (16 in r²SCAN, after its first step), so distances may be a few hundredths of an Å off its own minimum, or still the last one's. One k-point can split bonds that should be equal, by as much as 6% for a soft centre in a narrow gap, and so a splitting of that size doesn't show a real distortion. A guest's move off its site may be false too. Orbitals are Kohn–Sham ones at the supercell's one k-point, which misses the band edges, and count from that functional's own valence-band top with no correction for the cell's charge, so they aren't transition levels. The nearest atoms needn't all be bonded.", "host_band_edges_on_r²SCAN's_structure_with_the_mean_potentials_aligned": {"r²SCAN": {"valence_band_top_eV": 0.0, "conduction_band_bottom_eV": 4.17}, "HSE06": {"valence_band_top_eV": -0.7, "conduction_band_bottom_eV": 4.59}}, "host_static_permittivity_in_r²SCAN_principal_values": [27.3, 30.3, 32.2], "r²SCAN": {"moments_and_shares": "within VASP's atomic spheres", "by_charge": {"+5": {"nearest_atoms_Å": {"O": [1.81, 1.81, 1.9, 1.9, 1.92, 1.93]}, "largest_move_of_a_host_atom_Å": 0.49, "the_cell's_moment_μB": 3, "moment_on_the_guest_μB": 2.53, "highest_filled_orbital": {"eV": -0.29, "percent_on_the_guest": 0}, "lowest_empty_orbital": {"eV": 0.53, "percent_on_the_guest": 74}}, "+4": {"is_settled": false, "nearest_atoms_Å": {"O": [1.79, 1.79, 1.96, 2.01, 2.04, 2.18]}, "largest_move_of_a_host_atom_Å": 0.42, "the_cell's_moment_μB": 4, "moment_on_the_guest_μB": 3.31, "highest_filled_orbital": {"eV": -0.19, "percent_on_the_guest": 28}, "lowest_empty_orbital": {"eV": 1.15, "percent_on_the_guest": 82}}, "+3": {"nearest_atoms_Å": {"O": [1.89, 1.89, 2.1, 2.1, 2.11, 2.11]}, "largest_move_of_a_host_atom_Å": 0.4, "the_cell's_moment_μB": 5, "moment_on_the_guest_μB": 4.04, "highest_filled_orbital": {"eV": 0.64, "percent_on_the_guest": 41}, "lowest_empty_orbital": {"eV": 1.81, "percent_on_the_guest": 83}}, "+2": {"no_atom_moved_in_this_functional": true, "nearest_atoms_Å": {"O": [1.93, 1.93, 2.19, 2.19, 2.19, 2.19]}, "largest_move_of_a_host_atom_Å": 0.27, "the_cell's_moment_μB": 4, "moment_on_the_guest_μB": 3.56, "highest_filled_orbital": {"eV": 1.54, "percent_on_the_guest": 78}, "lowest_empty_orbital": {"eV": 3.14, "percent_on_the_guest": 84}}, "+1": {"no_atom_moved_in_this_functional": true, "nearest_atoms_Å": {"O": [2.02, 2.01, 2.23, 2.23, 2.23, 2.24]}, "largest_move_of_a_host_atom_Å": 0.26, "the_cell's_moment_μB": 3, "moment_on_the_guest_μB": 2.95, "highest_filled_orbital": {"eV": 2.96, "percent_on_the_guest": 81}, "lowest_empty_orbital": {"eV": 4.2, "percent_on_the_guest": 52}}, "0": {"nearest_atoms_Å": {"O": [1.97, 2.06, 2.16, 2.18]}, "largest_move_of_a_host_atom_Å": 0.4, "the_cell's_moment_μB": 2, "moment_on_the_guest_μB": 2.33, "highest_filled_orbital": {"eV": 3.01, "percent_on_the_guest": 71}, "lowest_empty_orbital": {"eV": 4.39, "percent_on_the_guest": 1}}, "-2": {"nearest_atoms_Å": {"O": [1.96, 1.96, 2.14, 2.14]}, "largest_move_of_a_host_atom_Å": 0.48, "the_cell's_moment_μB": 0, "highest_filled_orbital": {"eV": 2.45, "percent_on_the_guest": 72}, "lowest_empty_orbital": {"eV": 4.4, "percent_on_the_guest": 6}}}}, "HSE06": {"moments_and_shares": "Hirshfeld's and Voronoi's, in our DFT code", "by_charge": {"+4": {"nearest_atoms_Å": {"O": [1.77, 1.77, 1.94, 1.98, 2.04, 2.15]}, "largest_move_of_a_host_atom_Å": 0.43, "the_cell's_moment_μB": 4, "moment_on_the_guest_μB": 3.4, "highest_filled_orbital": {"eV": -0.27, "percent_on_the_guest": 1}, "lowest_empty_orbital": {"eV": 2.26, "percent_on_the_guest": 40}}, "+3": {"nearest_atoms_Å": {"O": [1.89, 1.89, 2.1, 2.1, 2.1, 2.1]}, "largest_move_of_a_host_atom_Å": 0.38, "the_cell's_moment_μB": 5, "moment_on_the_guest_μB": 4.1, "highest_filled_orbital": {"eV": 0.18, "percent_on_the_guest": 24}, "lowest_empty_orbital": {"eV": 3.34, "percent_on_the_guest": 69}}, "+2": {"nearest_atoms_Å": {"O": [1.93, 1.93, 2.19, 2.19, 2.19, 2.19]}, "largest_move_of_a_host_atom_Å": 0.28, "the_cell's_moment_μB": 4, "moment_on_the_guest_μB": 3.55, "highest_filled_orbital": {"eV": 1.37, "percent_on_the_guest": 72}, "lowest_empty_orbital": {"eV": 5.27, "percent_on_the_guest": 50}}, "+1": {"nearest_atoms_Å": {"O": [2.03, 2.03, 2.25, 2.25, 2.25, 2.25]}, "largest_move_of_a_host_atom_Å": 0.28, "the_cell's_moment_μB": 3, "moment_on_the_guest_μB": 2.9, "highest_filled_orbital": {"eV": 2.87, "percent_on_the_guest": 76}, "lowest_empty_orbital": {"eV": 5.5, "percent_on_the_guest": 2}}, "0": {"nearest_atoms_Å": {"O": [1.97, 2.07, 2.16, 2.18]}, "largest_move_of_a_host_atom_Å": 0.42, "the_cell's_moment_μB": 2, "moment_on_the_guest_μB": 2.47, "highest_filled_orbital": {"eV": 3.52, "percent_on_the_guest": 50}, "lowest_empty_orbital": {"eV": 5.54, "percent_on_the_guest": 1}}, "-1": {"nearest_atoms_Å": {"O": [1.94, 2.05, 2.11, 2.16]}, "largest_move_of_a_host_atom_Å": 0.37, "the_cell's_moment_μB": 1, "moment_on_the_guest_μB": 2.02, "highest_filled_orbital": {"eV": 3.55, "percent_on_the_guest": 50}, "lowest_empty_orbital": {"eV": 5.5, "percent_on_the_guest": 1}}, "-2": {"nearest_atoms_Å": {"O": [1.96, 1.96, 2.12, 2.12]}, "largest_move_of_a_host_atom_Å": 0.52, "the_cell's_moment_μB": 0, "highest_filled_orbital": {"eV": 2.93, "percent_on_the_guest": 38}, "lowest_empty_orbital": {"eV": 5.59, "percent_on_the_guest": 3}}}}, "DD-RSH-CAM": {"moments_and_shares": "Hirshfeld's and Voronoi's, in our DFT code", "by_charge": {"+5": {"is_settled": false, "nearest_atoms_Å": {"O": [1.89, 1.89, 2.01, 2.01, 2.16, 2.16]}, "largest_move_of_a_host_atom_Å": 0.38, "the_cell's_moment_μB": 3, "moment_on_the_guest_μB": 4.32, "highest_filled_orbital": {"eV": -0.23, "percent_on_the_guest": 5}, "lowest_empty_orbital": {"eV": 3.3, "percent_on_the_guest": 0}}, "+3": {"is_settled": false, "nearest_atoms_Å": {"O": [1.88, 1.88, 2.08, 2.08, 2.08, 2.08]}, "largest_move_of_a_host_atom_Å": 0.38, "the_cell's_moment_μB": 5, "moment_on_the_guest_μB": 4.31, "highest_filled_orbital": {"eV": -0.18, "percent_on_the_guest": 5}, "lowest_empty_orbital": {"eV": 5.52, "percent_on_the_guest": 49}}, "+2": {"is_settled": false, "nearest_atoms_Å": {"O": [1.94, 1.94, 2.19, 2.19, 2.19, 2.19]}, "largest_move_of_a_host_atom_Å": 0.28, "the_cell's_moment_μB": 4, "moment_on_the_guest_μB": 3.67, "highest_filled_orbital": {"eV": 1.25, "percent_on_the_guest": 72}, "lowest_empty_orbital": {"eV": 6.65, "percent_on_the_guest": 3}}, "+1": {"is_settled": false, "nearest_atoms_Å": {"O": [2.02, 2.02, 2.24, 2.24, 2.24, 2.24]}, "largest_move_of_a_host_atom_Å": 0.26, "the_cell's_moment_μB": 3, "moment_on_the_guest_μB": 3.17, "highest_filled_orbital": {"eV": 3.78, "percent_on_the_guest": 49}, "lowest_empty_orbital": {"eV": 6.67, "percent_on_the_guest": 1}}, "0": {"is_settled": false, "nearest_atoms_Å": {"O": [2.02, 2.04, 2.19, 2.2, 2.35, 2.37]}, "largest_move_of_a_host_atom_Å": 0.41, "the_cell's_moment_μB": 2, "moment_on_the_guest_μB": 3.01, "highest_filled_orbital": {"eV": 4.63, "percent_on_the_guest": 11}, "lowest_empty_orbital": {"eV": 6.72, "percent_on_the_guest": 1}}, "-1": {"is_settled": false, "nearest_atoms_Å": {"O": [1.98, 2.03, 2.13, 2.14]}, "largest_move_of_a_host_atom_Å": 0.4, "the_cell's_moment_μB": 1, "moment_on_the_guest_μB": 2.8, "highest_filled_orbital": {"eV": 4.64, "percent_on_the_guest": 20}, "lowest_empty_orbital": {"eV": 6.64, "percent_on_the_guest": 1}}, "-2": {"is_settled": false, "nearest_atoms_Å": {"O": [2.05, 2.05, 2.08, 2.09], "Hf": [2.54, 2.55]}, "largest_move_of_a_host_atom_Å": 0.53, "the_cell's_moment_μB": 2, "moment_on_the_guest_μB": 3.24, "highest_filled_orbital": {"eV": 4.6, "percent_on_the_guest": 16}, "lowest_empty_orbital": {"eV": 6.39, "percent_on_the_guest": 12}}}}}, "structure": {"host": {"relaxed_in": "r²SCAN", "relaxed_by": "our DFT code", "cell": {"a": 6.855, "b": 6.871, "c": 3.238}, "sites": [["Hf", "2a", 0, 0, 0], ["Zr", "2c", 0.5, 0, 0.5], ["O", "4g", 0.3043, 0, 0], ["O", "4j", 0, 0.1935, 0.5]], "starting_structure": "a calculated one from the Materials Project"}, "defect_in_r²SCAN": {"supercell_vectors_Å": [[6.855, -6.871, 0.0], [-6.855, -6.871, 0.0], [0.0, 0.0, -9.715]], "the_16_nearest_atoms_from_the_guest_by_charge_Å": {"+5": [["O", -1.77, -0.37, -0.01], ["O", 1.77, 0.38, -0.01], ["O", 0.33, -1.35, 1.3], ["O", -0.33, 1.35, 1.3], ["O", 0.33, -1.35, -1.32], ["O", -0.34, 1.36, -1.32], ["Zr", 2.09, -1.91, -0.01], ["Zr", -2.09, 1.92, -0.01], ["Hf", 1.81, 1.87, 1.67], ["Hf", -1.82, -1.86, 1.67], ["Hf", -1.81, -1.86, -1.69], ["Hf", 1.81, 1.87, -1.69], ["O", -1.69, -3.05, -0.01], ["O", 1.68, 3.06, -0.01], ["O", 1.69, 0.45, 3.2], ["O", -1.7, -0.44, 3.2]], "+4, not settled": [["O", 1.75, -0.39, 0.04], ["O", -1.76, 0.35, 0.04], ["O", -0.34, -1.44, -1.28], ["O", 0.35, 1.41, 1.39], ["O", 0.36, 1.48, -1.36], ["O", -0.38, -1.54, 1.48], ["Zr", 2.06, 1.92, 0.05], ["Zr", -2.06, -1.95, 0.08], ["Hf", -1.79, 1.86, -1.63], ["Hf", 1.79, -1.88, -1.62], ["Hf", -1.78, 1.83, 1.73], ["Hf", 1.75, -1.88, 1.74], ["O", -1.71, 3.03, 0.06], ["O", 1.7, -3.07, 0.06], ["O", 1.7, -0.46, -3.15], ["O", -1.7, 0.42, -3.15]], "+3": [["O", -1.85, 0.39, 0.0], ["O", 1.85, -0.39, 0.0], ["O", 0.37, 1.51, -1.41], ["O", -0.37, -1.51, 1.41], ["O", 0.37, 1.51, 1.41], ["O", -0.37, -1.51, -1.41], ["Zr", 2.06, 1.9, 0.0], ["Zr", -2.06, -1.9, 0.0], ["Hf", -1.78, 1.83, 1.66], ["Hf", 1.78, -1.83, -1.66], ["Hf", -1.78, 1.83, -1.66], ["Hf", 1.78, -1.83, 1.67], ["O", -1.72, 3.06, 0.0], ["O", 1.72, -3.06, 0.0], ["O", 1.71, -0.43, -3.21], ["O", -1.71, 0.43, -3.21]], "+2": [["O", 1.89, -0.42, 0.0], ["O", -1.89, 0.42, 0.0], ["O", 0.36, 1.57, -1.49], ["O", -0.36, -1.57, 1.49], ["O", 0.36, 1.57, 1.49], ["O", -0.36, -1.57, -1.49], ["Zr", -1.96, -1.83, 0.0], ["Zr", 1.96, 1.83, 0.0], ["Hf", -1.78, 1.82, -1.65], ["Hf", 1.78, -1.82, 1.66], ["Hf", -1.78, 1.82, 1.66], ["Hf", 1.78, -1.82, -1.65], ["O", -1.71, 3.06, 0.0], ["O", 1.71, -3.07, 0.0], ["O", 1.72, -0.42, -3.22], ["O", -1.72, 0.42, 3.22]], "+1": [["O", 1.97, -0.4, 0.0], ["O", -1.97, 0.4, 0.0], ["O", 0.38, 1.6, 1.51], ["O", -0.38, -1.6, -1.51], ["O", 0.39, 1.6, -1.51], ["O", -0.38, -1.6, 1.51], ["Zr", -1.96, -1.81, 0.0], ["Zr", 1.96, 1.81, 0.0], ["Hf", -1.74, 1.74, -1.63], ["Hf", -1.74, 1.74, 1.64], ["Hf", 1.74, -1.75, 1.63], ["Hf", 1.74, -1.74, -1.64], ["O", -1.69, 3.04, 0.0], ["O", 1.69, -3.04, 0.0], ["O", -1.72, 0.4, -3.23], ["O", 1.72, -0.4, -3.23]], "0": [["O", 0.0, 1.97, 0.03], ["O", -0.62, -1.97, 0.02], ["O", 1.38, -0.62, -1.55], ["O", 1.38, -0.61, 1.58], ["O", -1.93, 0.28, -1.54], ["O", -1.93, 0.28, 1.58], ["Zr", 1.4, 1.54, -1.55], ["Hf", 1.55, -2.1, 0.02], ["Zr", 1.41, 1.54, 1.6], ["Hf", -2.1, 1.74, 0.02], ["Zr", -2.01, -1.86, -1.61], ["Zr", -2.01, -1.86, 1.65], ["O", 2.81, 1.64, 0.02], ["O", 0.07, 1.58, -3.23], ["O", 0.07, 1.57, 3.26], ["O", -0.64, -1.86, -3.21]], "-2": [["O", -0.27, -1.92, -0.29], ["O", 0.29, 1.92, -0.28], ["O", -1.65, 0.42, 1.3], ["O", 1.67, -0.39, 1.29], ["Hf", 1.81, -1.64, -0.51], ["Hf", -1.79, 1.66, -0.51], ["Zr", -1.69, -1.69, 1.25], ["Zr", 1.71, 1.72, 1.26], ["Zr", -1.55, -1.46, -1.92], ["Zr", 1.57, 1.49, -1.93], ["O", -2.11, 0.51, -2.26], ["O", 2.13, -0.48, -2.25], ["O", -0.34, -1.74, 2.88], ["O", 0.36, 1.77, 2.88], ["O", -3.02, -1.66, -0.4], ["O", 3.03, 1.69, -0.4]]}}}, "notes": {"on all the methods": ["Charges from +6 to −2 were calculated, in a supercell of 72 atoms whose images lie 9.7 Å apart. There, at one mean-value k-point, away from Γ, VASP relaxed 169 defect structures with PBEsol, and then, with r²SCAN, the best at each charge that the defect held. A relaxation stops, often at its first step in the second functional, once it is predicted to gain under 4 meV more in the first or 8 meV in the second (16 after its first step), and that gain is counted. One that runs out of steps may have up to 50 meV left. The size correction (after Kumagai and Oba) uses a static permittivity of 27 to 32 by axis. Of the structures in PBEsol, 80 began from random places, at charges of +5, +4, +3, +2, +1, 0, −1 and −2, and one of these came to no usable end. Where PBEsol left other forms near the best there, the lowest few were relaxed in r²SCAN too. Last, eight in PBEsol began from the best structure of a nearby charge. That stage, with its finds carried to nearby charges, lowered the first supercell's own state by 0.05 eV at +5, 0.07 eV at +4 and 0.09 eV at 0. Since the first supercell's size can decide between close structures, one more of them, at a charge of +3, was relaxed in r²SCAN in a larger one too. No clearly lower state came of that. Its best at +6 was so far from stable in PBEsol that it was taken no further.", "Only its likeliest places and some random ones were calculated, so a lower one may have been missed.", "A guest that takes a host atom's site, and leaves that atom between the others, can count as this defect too, but the search often misses such forms. The values aren't compared with those of the two as separate defects, which may cost less.", "Only the nearest neighbours are listed, so longer bonds may be left out.", "Every value leaves out spin–orbit coupling, which in r²SCAN hardly changes the host's gap.", "The host was relaxed with its symmetry kept. On a coarser k-mesh that both codes took, VASP's gap with the supercell's PAW files differs from our DFT code's in HSE06 by −0.014 eV (−0.3%), and in DD-RSH-CAM by −0.007 eV (−0.1%).", "DD-RSH-CAM's share of exact exchange comes from the electronic permittivity in r²SCAN, and wasn't made self-consistent. Fitted to the screening in the random-phase approximation on r²SCAN's bands, its inverse range is 1.44 Å⁻¹.", "The search can still miss a lower structure. In 91 settled defects of a random sample, twelve further random starting structures at each charge that they held lowered the least energy at some Fermi level by over 0.1 eV in 11, in r²SCAN's first supercell. The median of those falls was 0.4 eV (17% of the gap), and the largest 1.9 eV. Counting unstable charges too, 27 of 424 states fell by over 0.1 eV. This record's values include no such further random structures.", "At a charge of +5, +4 and 0, the stage with random starts replaced the search's earlier state, for a gain of under 0.5 eV. That earlier state didn't go on to any larger supercell or hybrid, where it could be the lower. ", "To scale any error here, 0.1 eV is 1.9% of this crystal's gap in HSE06. The tests and other runs of ours that the methods' notes cite mostly used earlier builds of the programs."], "on r²SCAN": ["Aligned by the mean electrostatic potential, HSE06's valence-band top lies 0.70 eV below r²SCAN's, and its conduction-band bottom 0.42 eV above r²SCAN's, whose gap is 4.17 eV with the supercell's settings. Unless it is said below, a deep level stays put while those edges move, so its depth changes by that edge's shift.", "With r²SCAN, VASP also relaxed the states that are stable or nearly so in a larger supercell, of 144 atoms whose images lie 13.7 Å apart, and corrected them likewise. That changed their energies by −0.03 eV at +5, 0.00 eV at +4, +0.04 eV at +3, 0.00 eV at +2, +0.01 eV at +1, 0.00 eV at 0, −0.02 eV at −1 and +0.07 eV at −2. The results include those changes, while the structures and the relaxation that follows a capture are the first cell's. Any other charge takes the change of the nearest one that was repeated. Counting from the valence-band top, the first cell alone gave (+5/+4) at 0.47 eV; (+4/+3) at 1.09 eV; (+3/+2) at 2.13 eV; (+2/+1) at 3.60 eV; (+1/0) at 4.24 eV; (0/−2) at 4.58 eV.", "The level (0/−2) takes more than one electron at once, but there the charge −1 lies 0.04 eV higher, so near that a negative U isn't shown.", "At a charge of +2, with four unpaired electrons and 87% of the atoms' spin on one Fe, it has 6 O at 1.93 to 2.19 Å. At a charge of +1, with three unpaired electrons and 87% of the atoms' spin on one Fe, it has 6 O at 2.01 to 2.24 Å. At a charge of +3, with five unpaired electrons and 83% of the atoms' spin on one Fe, it has 6 O at 1.89 to 2.11 Å.", "Of that relaxation, 0.33 eV is the correction for the cell's size, mostly for the ions' polarisation beyond it. The motion and its forces are only those within the cell. By the forces that set off that motion, the phonons' mean energy is 64 meV, and so the Huang–Rhys factor is 16. That makes the band 0.61 eV wide at half its height in the cold, and 0.66 eV at 300 K. The two states' parabolas cross 1.1 eV up, which is the classical barrier to capture without light. Any error in HSE06's gap passes into these energies. Stiff modes rule the phonons' mean energy, so the Huang–Rhys factor is a lower bound. This isn't the light of a transition within Fe's own d or f shells, which wasn't calculated. The electron is taken from its band's edge, though by this method it first traps itself in this crystal, by 0.37 eV, which would lower the zero-phonon line by as much. In our tests of an earlier version of this method in GaN, emission peaks were 0.15 to 0.9 eV too low, or 4 to 26% of its gap.", "Where Fe has a partly filled d or f shell, its levels are less sure, since r²SCAN misplaces such a shell. The spin isn't settled, since in the first supercell, with two unpaired electrons the charge of +4 lies only about 0.05 eV higher than with four. At a charge of +5 the correction for the cell's size is 2.2 eV. It takes the charge as a point, and hasn't been tested here at so high a charge, so what rests on that state is less sure than usual.", "With the Fermi level less than 2.13 eV above the valence-band top its energy is below zero, so it would form until it had pushed the Fermi level back.", "The size correction reaches 2.2 eV in the first supercell, so the energy at a charge of +5 and +4 is less sure. The level (+5/+4) lies inside r²SCAN's own valence band, and would leave the gap if it moved with that edge to HSE06's. Its structure at a charge of +5 and −2 isn't described here, and may differ by bonds that are broken or made. HSE06 often makes so wide a gap too narrow, by a few tenths of an eV or, in the widest, by over 2 eV, so levels may lie further from one edge or both than is given, and one just inside the true gap may be missed. The edges' error also passes into the formation energies of charged states, and of those with a shallow or localised carrier.", "The chemical potentials rest on energies at 0 K in r²SCAN, by our DFT code, of the elements, the host and any competing phases, each relaxed within its symmetry and searched for lower magnetic states in small cells. Those phases were picked from lists of known and predicted crystals by earlier calculations and learned potentials' estimates, so one may have been missed. Unmeasured cells that seem to be only the host with a little of the guest weren't counted."], "on HSE06": ["Our DFT code then relaxed the perfect cell and 13 of the defect's structures in HSE06, on the same lattice. The perfect cell's atoms moved by up to 0.01 Å, which gained 0.09 eV, and the defect's structures were given the same moves beforehand. The valence-band top and the gap of 5.36 eV are HSE06's by our DFT code for the crystal's own cell, whose atoms were relaxed likewise, but on a k-mesh and with its symmetry kept. That widened the gap by 0.06 eV.", "At each structure's end our DFT code searched for a lower electronic state, with the net spin free. The atoms were held in that search, so it can miss a state that is lower only once they have moved. For the states that count it found none more than 0.03 eV lower.", "At a charge of +5 the defect was also relaxed from the structure and spin that it has in DD-RSH-CAM, which gave no clearly lower state that it holds tightly. At a charge of −2 the defect was also relaxed from the structure and spin that it has in DD-RSH-CAM, which gave no clearly lower state that it holds tightly.", "With r²SCAN, VASP also relaxed the states that are stable or nearly so in a larger supercell, of 144 atoms whose images lie 13.7 Å apart, and corrected them likewise. That changed their energies by −0.03 eV at +5, 0.00 eV at +4, +0.04 eV at +3, 0.00 eV at +2, +0.01 eV at +1, 0.00 eV at 0, −0.02 eV at −1 and +0.07 eV at −2. HSE06 wasn't run in that cell, and its energies at those charges are given the same changes. Any other charge takes the change of the nearest one that was repeated.", "As the Fermi level rises through the gap, the defect's charge goes from +4 to +3, then +2, then +1, then 0, then −1, then −2. (+4/+3) lies 0.73 eV above the valence-band top and 4.63 eV below the conduction-band bottom. (+3/+2) lies 1.93 eV above the valence-band top and 3.43 eV below the conduction-band bottom. (+2/+1) lies 3.99 eV above the valence-band top and 1.37 eV below the conduction-band bottom. (+1/0) lies 4.79 eV above the valence-band top and 0.56 eV below the conduction-band bottom. (0/−1) lies 5.01 eV above the valence-band top and 0.35 eV below the conduction-band bottom. (−1/−2) lies 5.12 eV above the valence-band top and 0.24 eV below the conduction-band bottom.", "Counting from the valence-band top, the study from r²SCAN's energies, in HSE06's gap of 5.30 eV on r²SCAN's structure, has (+5/+4) at 0.50 eV; (+4/+3) at 1.13 eV; (+3/+2) at 2.08 eV; (+2/+1) at 3.61 eV; (+1/0) at 4.23 eV; (0/−2) at 4.61 eV.", "At a charge of +2, with four unpaired electrons and 88% of the atoms' spin on one Fe, it has 6 O at 1.93 to 2.19 Å. At a charge of +3, with five unpaired electrons and 82% of the atoms' spin on one Fe, it has 6 O at 1.89 to 2.10 Å. At a charge of +1, with three unpaired electrons and 89% of the atoms' spin on one Fe, it has 6 O at 2.03 to 2.25 Å. At a charge of +4, with four unpaired electrons and 85% of the atoms' spin on one Fe, it has 6 O at 1.77 to 2.15 Å.", "The defect's own relaxation in HSE06 gained 0.04 eV at +5, 0.03 eV at +4, 0.01 eV at +3, 0.01 eV at +2, 0.01 eV at +1, 0.01 eV at 0, 0.03 eV at −1 and 0.05 eV at −2.", "At a charge of +3 the defect can capture an electron from the conduction-band bottom, which frees 3.43 eV. The atoms then move, by 2.1 amu^½ Å in mass-weighted distance, and give 1.14 eV to phonons, so the emission peaks at 2.30 eV. Of that relaxation, 0.43 eV is the correction for the cell's size, mostly for the ions' polarisation beyond it. The motion and its forces are only those within the cell. By the forces that set off that motion, the phonons' mean energy is 68 meV, and so the Huang–Rhys factor is 17. That makes the band 0.66 eV wide at half its height in the cold, and 0.70 eV at 300 K. The two states' parabolas cross 1.2 eV up, which is the classical barrier to capture without light. Any error in HSE06's gap passes into these energies. Stiff modes rule the phonons' mean energy, so the Huang–Rhys factor is a lower bound. This isn't the light of a transition within Fe's own d or f shells, which wasn't calculated. This hybrid's light, as it's calculated here, wasn't checked against measurement.", "Where Fe has a partly filled d or f shell, its levels are less sure, since its starting structures and spins come from semilocal functionals, and a hybrid too can misplace such a shell. That near the conduction-band bottom, and at so high a charge, (−1/−2) may not lie in the gap at all, given the error of the correction for the cell's size.", "The charges 0 and −1 are stable by 0.11 eV at most, which is within this method's error, so they may not all be stable. HSE06 often makes so wide a gap too narrow, by a few tenths of an eV or, in the widest, by over 2 eV, so levels may lie further from one edge or both than is given, and one just inside the true gap may be missed."], "on DD-RSH-CAM": ["Our DFT code then relaxed the perfect cell and 13 of the defect's structures in DD-RSH-CAM, on the same lattice. The perfect cell's atoms moved by up to 0.02 Å, which gained 0.13 eV, and the defect's structures were given the same moves beforehand. The valence-band top and the gap of 6.52 eV are DD-RSH-CAM's by our DFT code for the crystal's own cell, whose atoms were relaxed likewise, but on a k-mesh and with its symmetry kept. That widened the gap by 0.09 eV. DD-RSH-CAM's share of exact exchange falls from 100% at short range to 22% at long range, which is the inverse of the crystal's electronic permittivity, and is half way between at 0.3 Å. Where a band edge is made of d levels whose shell isn't full, DD-RSH-CAM's gap can be far too wide: by 1 to 3 eV in the monoxides from MnO to NiO (Liu et al., 2020, J. Phys.: Condens. Matter 32, 015502). In our tests it is 0.7 eV too wide in TiO₂, whose shell is empty, and in LiCoO₂, whose cobalt has no moment, it is 6.5 eV where HSE06 gives 4.2.", "At a charge of +5 the last holes include some on the host's atoms, up to 3.5 Å from the guest. Their level of 0.82 eV is hardly deeper, if at all, than that of a hole in the perfect crystal, which we estimate at 1.14 eV. So that charge isn't counted. Whether a charge more positive than +3 is stable isn't known.", "At each structure's end our DFT code searched for a lower electronic state, with the net spin free. The atoms were held in that search, so it can miss a state that is lower only once they have moved. At a charge of −2 the state that counts is that search's, with two unpaired electrons, and lies 1.09 eV below the state with no net spin from which the search began, which is part of its gain on relaxing.", "At a charge of +5 the defect was also relaxed from the structure and spin that it has in HSE06, which gave no clearly lower state that it holds tightly. At a charge of −2 the defect was also relaxed from the structure and spin that it has in HSE06, which gave no clearly lower state that it holds tightly.", "With r²SCAN, VASP also relaxed the states that are stable or nearly so in a larger supercell, of 144 atoms whose images lie 13.7 Å apart, and corrected them likewise. That changed their energies by −0.03 eV at +5, 0.00 eV at +4, +0.04 eV at +3, 0.00 eV at +2, +0.01 eV at +1, 0.00 eV at 0, −0.02 eV at −1 and +0.07 eV at −2. DD-RSH-CAM wasn't run in that cell, and its energies at those charges are given the same changes. Any other charge takes the change of the nearest one that was repeated.", "As the Fermi level rises through the gap, the defect's charge seems to go from +5 to +3, then +2, then +1, then 0, then −1, then −2. (+5/+3) isn't settled, and came out 0.82 eV above the valence-band top and 5.71 eV below the conduction-band bottom.", "Counting from the valence-band top, the study from r²SCAN's energies, in HSE06's gap of 5.3 eV, has (+5/+4) at 0.50 eV; (+4/+3) at 1.13 eV; (+3/+2) at 2.08 eV; (+2/+1) at 3.61 eV; (+1/0) at 4.23 eV; (0/−2) at 4.61 eV.", "At a charge of +2, with four unpaired electrons and 90% of the atoms' spin on one Fe, it has 6 O at 1.94 to 2.19 Å. At a charge of +3, with five unpaired electrons and 86% of the atoms' spin on one Fe, it has 6 O at 1.88 to 2.08 Å. At a charge of +1, with three unpaired electrons and 86% of the atoms' spin on one Fe, it has 6 O at 2.02 to 2.24 Å. At a charge of 0, with two unpaired electrons and 71% of the atoms' spin on one Fe, it has 6 O at 2.02 to 2.37 Å. At a charge of +5, with three unpaired electrons and 63% of the atoms' spin on one Fe, it has 6 O at 1.89 to 2.16 Å.", "The defect's own relaxation in DD-RSH-CAM gained 1.12 eV at +5, 0.05 eV at +4, 0.04 eV at +3, 0.03 eV at +2, 0.02 eV at +1, 0.21 eV at 0, 0.33 eV at −1 and 1.38 eV at −2.", "At a charge of +3 the defect can capture an electron from the conduction-band bottom, which frees 3.31 eV. The atoms then move, by 2.1 amu^½ Å in mass-weighted distance, and give 1.31 eV to phonons, so the emission peaks at 2.01 eV. Of that relaxation, 0.40 eV is the correction for the cell's size, mostly for the ions' polarisation beyond it. The motion and its forces are only those within the cell. By the forces that set off that motion, the phonons' mean energy is 71 meV, and so the Huang–Rhys factor is 18. That makes the band 0.72 eV wide at half its height in the cold, and 0.77 eV at 300 K. The two states' parabolas cross 0.77 eV up, which is the classical barrier to capture without light. Any error in DD-RSH-CAM's gap passes into these energies. Stiff modes rule the phonons' mean energy, so the Huang–Rhys factor is a lower bound. This isn't the light of a transition within Fe's own d or f shells, which wasn't calculated. This hybrid's light, as it's calculated here, wasn't checked against measurement.", "Where Fe has a partly filled d or f shell, its levels are less sure, since its starting structures and spins come from semilocal functionals, and a hybrid too can misplace such a shell. At a charge of +5 the correction for the cell's size is 1.6 eV. It takes the charge as a point, and hasn't been tested here at so high a charge, so what rests on that state is less sure than usual.", "The charges 0 and −1 are stable by 0.08 eV at most, which is within this method's error, so they may not all be stable.", "The search can miss holes that are trapped on separate anions, and the hybrid was given a further start for them only where its notes say so, on one choice of atoms. So a state with several holes may lie lower than any here, by some tenths of an eV or more, which would move or add levels on the valence band's side."]}, "run_times": ["HSE06 single point, with a search for lower states, in our DFT code (72 atoms): 20 s on one H200.", "HSE06 relaxation, with a search for lower states, in our DFT code (72 atoms): 18 s on one H200.", "HSE06 band edges of the host in our DFT code (6 atoms): 9 s on 16 vCPUs (AMD EPYC).", "HSE06 relaxation of the host's own cell in our DFT code (6 atoms): 38 s on 8 vCPUs (Intel Xeon).", "HSE06 band edges of the host in our DFT code (6 atoms): 15 s on 8 vCPUs (AMD EPYC).", "HSE06 relaxation, with a search for lower states, in our DFT code, 13 runs (73 atoms): 1,121 to 7,048 s each on 8 vCPUs (AMD EPYC, Intel Xeon).", "DD-RSH-CAM single point, with a search for lower states, in our DFT code (72 atoms): 28 s on one H200.", "DD-RSH-CAM relaxation, with a search for lower states, in our DFT code (72 atoms): 21 s on one H200.", "DD-RSH-CAM band edges of the host in our DFT code (6 atoms): 15 s on 16 vCPUs (AMD EPYC).", "DD-RSH-CAM relaxation of the host's own cell in our DFT code (6 atoms): 37 s on 8 vCPUs (AMD EPYC).", "DD-RSH-CAM band edges of the host in our DFT code (6 atoms): 45 s on 8 vCPUs (Intel Xeon).", "DD-RSH-CAM relaxation, with a search for lower states, in our DFT code, 14 runs (72 to 73 atoms): 1,314 to 23,818 s each on 8 vCPUs (AMD EPYC, Intel Xeon).", "HSE06 single point, with a search for lower states, in our DFT code (73 atoms): 970 s on 8 vCPUs (AMD EPYC).", "DD-RSH-CAM single point, with a search for lower states, in our DFT code (73 atoms): 3,262 s on 8 vCPUs (Intel Xeon).", "HSE06 single point of a reference in our DFT code (1 atoms): 72 s on 8 vCPUs (AMD EPYC).", "r²SCAN single point, with a search for lower states, in our DFT code, 8 runs (72 to 73 atoms): 69 to 442 s each on 8 vCPUs (AMD EPYC, Intel Xeon).", "r²SCAN single point of a reference in our DFT code (1 atoms): 8 s on 8 vCPUs (AMD EPYC)."]}